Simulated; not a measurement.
{"formula": "VPt3", "space_group": "I4/mmm", "property": "relaxed structure and ground state", "method": {"name": "HSEsol", "program": "dft", "in_general": "The crystal is relaxed with density functional theory in a plane-wave PAW code, using HSEsol, a hybrid of PBEsol with a quarter of exact exchange at short range, with spin. DFT starts from a learned potential's guess (PET-MAD or PET-OMat) where that lies near the starting structure, and from the starting structure too where the guess goes far. A few collinear magnetic orders are tried wherever a moment survives, and the relaxation keeps the starting symmetry unless such an order lowers it. All this is at 0 K, for perfectly ordered crystals, without zero-point energy, spin–orbit coupling, a Hubbard U or long-range dispersion forces. Here r²SCAN relaxes each crystal first and searches its magnetic orders. HSEsol then relaxes it again on a coarser k-mesh, and its energy is corrected to the usual mesh by the change that r²SCAN shows between the two. In HSE06, where we tested it, that leaves an error of about 2 meV per atom in an insulator, and up to 20 in a metal. Where both functionals give a crystal no moments and a gap of over 0.15 eV, and r²SCAN shows that the coarser mesh displaces its structure, that is corrected in the same way.", "caveats": ["In a magnetic alloy or element, HSEsol has several states of the d orbitals, and one of lower symmetry may lie below this one. In our tests in HSE06 one did in four of eight such metals, by 0.04 to 0.21 eV per atom.", "HSEsol keeps HSE06's screening length, which HSE06's authors chose partly by its agreement with 13 solids' measured band gaps."]}, "notes": ["HSEsol began from r²SCAN's result, and ran on a coarser k-mesh. Its energy is corrected to the usual mesh by the change that r²SCAN shows between the two, which in a metal leaves it uncertain by 5 to 20 meV per atom."], "structure": {"cell": {"a": 3.844, "c": 7.813}, "sites": [["V", "2a", 0, 0, 0], ["Pt", "2b", 0, 0, 0.5], ["Pt", "4d", 0, 0.5, 0.25]], "relaxed_in": "HSEsol", "starting_structure": "a measured one from the Crystallography Open Database", "before_relaxation": {"space_group": "I4/mmm", "cell": {"a": 3.861, "c": 7.824}, "sites": [["V", "2a", 0, 0, 0], ["Pt", "2b", 0, 0, 0.5], ["Pt", "4d", 0, 0.5, 0.25]]}}, "values": {"volume_Å3_per_atom": 14.43, "density_g_per_cm3": 18.3, "formation_energy_eV_per_atom": -0.567, "band_gap_eV": 0.0, "magnetic_order": "ferromagnetic", "net_spin_moment_μB_per_formula_unit": 1.14, "largest_atomic_spin_moment_μB": 1.66}, "measured": ["Measured at an unlisted temperature: a = 3.861 Å and c = 7.824 Å (Dwight et al., Acta Crystallographica 14, 75, 1961; COD 2311011). The relaxed volume is 1.0% smaller."], "notes_on_the_results": {"notes": ["Relaxed VPt₃: space group I4/mmm, 4 atoms in the primitive cell, 14.43 Å³ per atom, 18.30 g/cm³", "Neighbours: V has 12 Pt (4 at 2.72 and 8 at 2.74 Å) [cuboctahedron]. Pt1 has 4 V at 2.72 Å and 8 Pt at 2.74 Å [cuboctahedron]. Pt2 has 8 Pt (4 at 2.72 and 4 at 2.74 Å) and 4 V at 2.74 Å [cuboctahedron]. The shortest V–V distance is 3.84 Å.", "Formation energy: −0.567 eV per atom, from bcc V (space group Im-3m, ferromagnetic in the lowest state that our search found in HSEsol, unlike the real metal) and fcc Pt (space group Fm-3m, ferromagnetic in the lowest state that our search found in HSEsol, unlike the real metal).", "Magnetism: ferromagnetic, with a net moment of 1.14 μB per formula unit (μ₀M = 0.229 T). The moments within atomic spheres, whose radii are about 0.4 of each atom's shortest bond and so grow with it, are V 1.66, Pt1 −0.21, Pt2 −0.25 μB. The opposed moments on Pt are too small to count in the order's name, and over 0.5 μB they would make it ferrimagnetic. r²SCAN puts a state with other moments lower, but this is the lowest that HSEsol reached. In r²SCAN itself, the best order with opposed spins lies 21 meV per V below parallel spins.", "A second start, with a U on the open shells, didn't converge in at least one of the states that were compared. So a lower state may have been missed, which can lie 0.2 eV per atom below this one. In a magnetic alloy or element, HSEsol has several states of the d orbitals, and one of lower symmetry may lie below this one. In our tests in HSE06 one did in four of eight such metals, by 0.04 to 0.21 eV per atom.", "r²SCAN had relaxed the crystal to 14.74 Å³ per atom.", "Band gap (HSEsol): none, so it is a metal."]}, "run_times": {"this_calculation": ["The learned potential PET-OMat, first guess at the structure, which DFT may not use (4 atoms): 9 s on 4 vCPUs (Intel Xeon).", "r²SCAN single point, 9 runs: from 3 s (4 atoms, 147 k-points, spin-polarised) to 27 s (4 atoms, 3,456 k-points, spin-polarised) on 4 vCPUs, summing to 1.7 min.", "r²SCAN single point, 2 runs (8 atoms, spin-polarised): 9 s (810 k-points) and 20 s (1,728 k-points) on 16 vCPUs (AMD EPYC).", "r²SCAN relaxation (4 atoms, 600 k-points, spin-polarised, 4 steps): 6 s on 4 vCPUs (AMD EPYC).", "r²SCAN relaxation, 2 runs (spin-polarised, 4 steps): 9 s (4 atoms, 3,456 k-points) and 23 s (8 atoms, 1,728 k-points) on 16 vCPUs (AMD EPYC).", "r²SCAN relaxation, 2 runs (8 atoms, spin-polarised): 90 s (375 k-points, 5 steps) and 2.2 min (810 k-points, 4 steps) on 16 vCPUs.", "r²SCAN single point (8 atoms, 810 k-points, spin-polarised): 89 s on 16 vCPUs (Intel Xeon).", "HSEsol single point, 3 runs (spin-polarised): from 3.5 min (4 atoms, 432 k-points) to 8.7 min (8 atoms, 216 k-points) on 16 vCPUs, summing to 19 min.", "HSEsol single point, with its SCF unconverged, 2 runs (8 atoms, 216 k-points, spin-polarised): 2.1 to 3.5 min each on 16 vCPUs (Intel Xeon).", "HSEsol relaxation, 2 runs (spin-polarised, 5 steps): 9.3 min (4 atoms, 432 k-points) and 12 min (8 atoms, 216 k-points) on 16 vCPUs (AMD EPYC).", "Together these used 14 vCPU-hours."]}}